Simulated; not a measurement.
{"formula": "La2YbS4", "space_group": "I-42d", "property": "electric field gradients and quadrupole couplings", "method": {"name": "r²SCAN", "program": "dft", "known_error": "In our tests on 74 crystals, 83 quadrupole couplings of various elements lay typically 10% from the measured ones, and within 25% four times in five, though small ones can be far off."}, "notes": ["The gradients are for atoms at rest. Vzz is the tensor's principal value of largest size. A coupling is the size of eQVzz/h, for the isotope's tabulated quadrupole moment Q (Stone, IAEA, INDC(NDS)-0833, 2021).", "Spin–orbit coupling is left out, which can move the gradients at and beside Yb. In our tests it moved some heavy elements' by next to nothing, and Bi's in Bi₂Se₃ by over half.", "The remaining notes are on the crystal's structure and ground state.", "r²SCAN binds trivalent Yb too weakly, by about 0.6 eV for each Yb atom beyond its usual error, and divalent YbCl₂ by 0.4, in our tests against measurement.", "r²SCAN puts ytterbium's filled 4f states too high, so the real gap may be much wider than r²SCAN's.", "The ground state's two gaps alone don't show whether spin–orbit coupling has inverted the bands.", "With spin–orbit coupling a gap in r²SCAN is usually too narrow, unless the bands are inverted, so it needn't be nearer the real one than the gap without."], "caution": "Some of these results are doubtful; see the notes after them.", "values": {"sites": {"La": {"Vzz_1e21_V_per_m2": 7.0, "asymmetry": 0.22, "Vzz_axis": "at right angles to c", "isotope": "139La", "quadrupole_coupling_size_MHz": 34.9, "highest_NQR_line_MHz": 7.43}, "Yb": {"Vzz_1e21_V_per_m2": null}, "S": {"Vzz_1e21_V_per_m2": -1.56, "asymmetry": 0.84, "isotope": "33S", "quadrupole_coupling_size_MHz": 2.62, "highest_NQR_line_MHz": 1.45}}}, "structure": {"cell": {"a": 8.638, "c": 8.705}, "sites": [["La", "8d", 0.3709, 0.25, 0.125], ["Yb", "4a", 0, 0, 0], ["S", "16e", 0.0717, 0.1819, 0.3009]], "relaxed_in": "r²SCAN", "starting_structure": "a calculated one from the Alexandria database"}, "ground_state": {"method": "r²SCAN", "program": "dft", "energy_above_hull_meV_per_atom": 15, "magnetic_order": "none"}, "notes_on_the_results": {"notes": ["In 10²¹ V/m², Vzz comes out as +11.3 (asymmetry 0.00) at Yb. That isn't given as a value, since the f shell may be partly filled, and this calculation can't be relied on for which of its orbitals are filled.", "Where the asymmetry is near 1, Vzz's sign and axis say little."]}, "run_times": {"this_property": ["r²SCAN single point with electric field gradients (14 atoms, 5×5×5 k-mesh): 19 s on 4 vCPUs (AMD EPYC)."]}}